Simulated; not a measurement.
{"formula": "UTe2Br6", "space_group": "P-1", "property": "orbital make-up of the electronic states", "method": {"name": "r²SCAN+rVV10, with Löwdin's projections of the states", "program": "our DFT code", "known_error": "In our tests on 61 crystals, our DFT code and VASP agreed within 0.05 eV on a centre and 1 point on a share nine times in ten, but another choice of orbitals often changes a share by 10 to 60% of itself, and typically moves a centre by 0.1 eV, or by 0.3 for an early metal's d and 0.7 for a metal's p."}, "notes": ["Our DFT code projects the states on free atoms' orbitals, made orthogonal by Löwdin's method, and our own script averages over energy, so counts and shares are approximate.", "A shell's centre is the mean energy of the middle 80% of its filled states, over all its element's atoms, and its marks are the means around their 10% and 90% points. Its count includes its share of the bonds, so a formally empty shell has one too.", "Energies are from the valence-band top, and states are counted down to −12 eV, or −17 for U 6d, Te 5s, Te 5p and Br 4p. A shell may have gaps between its marks, so its centre is a mean and needn't be a level. Weight in a distant band can pull a mark far out, and the centre too.", "In reality the 5f states of U are much changed by spin–orbit coupling and by correlation, which are left out, so their figures are only a rough guide.", "The shares of the highest filled and the lowest empty state are means over any states that are degenerate with them. Those within 0.3 eV can differ, since a flatter band nearby can outweigh that state.", "The rest of the states lies in shells that aren't named, such as most elements' outer s, or in no orbital, as between the atoms. Most metals' empty p shells aren't projected on, so their neighbours' counts and shares take in part of that weight.", "The d shell of U is wide enough to take in part of the neighbours' states, so its weight in the filled states can be too high.", "These states are calculated without spin–orbit coupling, which would split Br 4p and Te 5p.", "The remaining notes are on the crystal's structure and ground state.", "A partly filled 5f shell has several states in r²SCAN, and a calculation can end in one that is up to 0.1 eV per atom above the lowest, with another gap and another ranking of the magnetic orders.", "The ground state's moments on uranium are the spins alone, without the orbital moments that spin–orbit coupling brings. The real moments on uranium, and their order, may be quite different, or they may vanish.", "r²SCAN puts the filled 5f levels of uranium too high and the empty ones too low, so the real gap may be much wider than r²SCAN's, as it was by 1.5 to 2 eV in our tests of three dioxides.", "With spin–orbit coupling a gap in r²SCAN+rVV10 is usually too narrow, so it needn't be nearer the real one than the gap without.", "r²SCAN+rVV10 can choose the wrong magnetic order, or give one to a crystal that really has none."], "caution": "The crystal's structure or ground state is in some doubt; see the notes after the results.", "values": {"filled_shells": {"U 6d": {"electrons_per_atom": 2.5, "centre_eV": null, "lower_mark_eV": null, "upper_mark_eV": -1.6}, "U 5f": {"electrons_per_atom": 2.8, "centre_eV": -0.85, "lower_mark_eV": -1.9, "upper_mark_eV": 0.0}, "Te 5s": {"electrons_per_atom": 1.9, "centre_eV": -10.73, "lower_mark_eV": -13.3, "upper_mark_eV": -6.1}, "Te 5p": {"electrons_per_atom": 3.7, "centre_eV": null, "lower_mark_eV": null, "upper_mark_eV": -0.4}, "Br 4p": {"electrons_per_atom": 5.2, "centre_eV": -1.74, "lower_mark_eV": -3.1, "upper_mark_eV": -0.7}}, "shares_within_0.3_eV_of_the_valence_band_top_percent": {"U 5f": 49, "Te 5p": 29, "Br 4p": 20, "the rest": 1}, "shares_within_0.3_eV_of_the_conduction_band_bottom_percent": {"Te 5p": 83, "U 5f": 9, "Br 4p": 6, "U 6d": 1, "the rest": 1}, "shares_of_the_highest_filled_state_percent": {"U 5f": 96, "Br 4p": 2, "Te 5p": 1}, "shares_of_the_lowest_empty_state_percent": {"Te 5p": 86, "Br 4p": 6, "U 5f": 6, "U 6d": 1, "the rest": 1}}, "structure": {"cell": {"a": 6.979, "b": 7.632, "c": 12.096, "alpha": 81.13, "beta": 80.32, "gamma": 86.4}, "sites": [["U", "2i", 0.2128, 0.1683, 0.2008], ["Te", "2i", 0.2602, 0.6352, 0.4891], ["Te", "2i", 0.4024, 0.41, 0.6542], ["Br", "2i", 0.0434, 0.4873, 0.2505], ["Br", "2i", 0.1092, 0.2322, -0.0021], ["Br", "2i", 0.1206, -0.0065, 0.7142], ["Br", "2i", 0.3108, 0.1167, 0.4097], ["Br", "2i", 0.3854, 0.8517, 0.1614], ["Br", "2i", 0.5448, 0.3329, 0.1233]], "relaxed_in": "r²SCAN+rVV10", "starting_structure": "a guess, made by putting other elements into another crystal's structure, and relaxing or resizing it with learned potentials"}, "ground_state": {"method": "r²SCAN+rVV10", "program": "our DFT code", "energy_above_hull_meV_per_atom": 0, "magnetic_order": "antiferromagnetic", "kind_of_order_is_decided_in_this_method": false}, "notes_on_the_results": {"notes": ["Part of U 6d lies far down, among the s bands, which pull its lower mark down to −14.1 eV, and can pull its centre too, which comes out at −4.34 eV, so neither is given as a value.", "Part of Te 5p lies far down, among the s bands, which pull its lower mark down to −6.3 eV, and can pull its centre too, which comes out at −2.49 eV, so neither is given as a value.", "The remaining notes are on the crystal's structure and ground state.", "The crystal's relaxation moved far from the starting structure.", "The magnetic order is undecided, since the lowest states are too close to rank with confidence."]}, "run_times": {"this_property": ["Our DFT code, r²SCAN+rVV10 single point with density of states (18 atoms, 60 k-points, 320-point k-mesh for the density of states, spin-polarised): 4.5 min on 16 vCPUs (AMD EPYC)."]}}